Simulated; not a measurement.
{"formula": "RbGeH", "space_group": "P2_1/m", "property": "spin–orbit splittings at the band edges", "method": {"name": "r²SCAN with spin–orbit coupling", "program": "dft", "known_error": "In our tests on 11 semiconductors with no atom heavier than tellurium, r²SCAN's split-off energies were typically 5% under the measured ones (in Carrier and Wei, arXiv:cond-mat/0403409), while its gaps are usually too narrow, and its spin splittings have had only one test against measurement (Sakano et al., arXiv:1205.3005)."}, "notes": ["The bands, and so the gap, were made self-consistent with spin–orbit coupling, with no atom moved.", "The crystal has an inversion, which with time reversal keeps every level twofold, so no band's spins are split.", "Coordinates of k are in the reciprocal axes of the conventional cell."], "caution": "The crystal's structure or ground state is in some doubt; see the notes after the results.", "structure": {"cell": {"a": 5.319, "b": 4.159, "c": 7.114, "beta": 110.43}, "sites": [["Rb", "2e", 0.1665, 0.25, 0.3012], ["Ge", "2e", 0.4235, 0.25, 0.8817], ["H", "2e", 0.1328, 0.25, 0.9024]], "relaxed_in": "r²SCAN+rVV10", "starting_structure": "a calculated one from the Open Quantum Materials Database"}, "values": {"r²SCAN_gap_without_the_coupling_eV": 0.81, "r²SCAN_gap_with_the_coupling_eV": 0.81, "valence_top_at": "near k = (0.43, 0, 0.17)", "conduction_bottom_at": "near k = (0.17, 0, 0.35)", "valence_spin_splitting_meV": 0, "valence_spin_splitting_coefficient_α_eV_Å": 0, "conduction_spin_splitting_meV": 0, "conduction_spin_splitting_coefficient_α_eV_Å": 0}, "ground_state": {"method": "r²SCAN+rVV10", "program": "dft", "energy_above_hull_meV_per_atom": 4, "magnetic_order": "none"}, "notes_on_the_results": {"notes": ["Without the coupling, neither edge is a threefold level that lies clear of the other bands, so no split-off energy is given.", "The remaining notes are on the crystal's structure and ground state.", "At its size, the gap in r²SCAN+rVV10 is typically 20 to 40% too narrow, by our tests, and can be under half the real one."]}, "run_times": {"this_property": ["r²SCAN single point, 2 runs (6 atoms): 5 s (72 k-points) and 9 s (270 k-points) on 4 vCPUs (AMD EPYC).", "r²SCAN single point with band energies (6 atoms, 150 k-points, bands at 258 k-points): 5 s on 16 vCPUs (AMD EPYC).", "r²SCAN single point with band energies, 2 runs (6 atoms, 150 k-points): 6 s (bands at 23 k-points) and 8 s (bands at 22 k-points) on 4 vCPUs (AMD EPYC).", "r²SCAN+SOC single point with band energies (6 atoms, 96 k-points, with a search for the band edges over many further k-points): 6 s on 16 vCPUs (AMD EPYC).", "Together these used 4.8 vCPU-minutes."]}}